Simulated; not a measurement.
{"formula": "Sb2Se3", "space_group": "Pnma", "property": "point defect", "of": {"defect": "Co on Sb's site", "site": ["Sb", "4c", 0.3552, 0.25, 0.9615]}, "method": {"name": "HSE06 supercell at one k-point, with the atoms relaxed from where r²SCAN+rVV10 left them after a search in PBEsol, and corrected for its size, with r²SCAN+rVV10's changes of energy in a larger supercell of 120 atoms", "program": "VASP 6.6.1, with our DFT code for the band gap and the permittivities, and pydefect 0.10.1 for the correction", "known_error": "Twelve levels of V to Ni in five semiconductors, none an oxide or halide, lay 0.2 eV too near the valence band on average and up to 0.75; those tests had no larger supercell and no relaxation in the hybrid."}, "notes": ["Where Co has a partly filled d or f shell, its levels are less sure, since its starting structures and spins are r²SCAN's, and a hybrid too can misplace such a shell.", "An electron that might trap itself beside it wasn't sought. Only the nearest neighbours are listed, so longer bonds may be left out. An element's sites are numbered in the order in which the structure lists them.", "The remaining notes are on the crystal's structure and ground state.", "Without spin–orbit coupling, a narrow gap in r²SCAN+rVV10 of a compound of Sb, Te, Hg or Tl can be too wide as well as too narrow."], "caution": "Some of these results are doubtful; see the notes after them.", "structure": {"cell": {"a": 12.011, "b": 3.989, "c": 11.603}, "sites": [["Sb", "4c", 0.0302, 0.25, 0.1709], ["Sb", "4c", 0.3552, 0.25, 0.9615], ["Se", "4c", 0.0531, 0.25, 0.6287], ["Se", "4c", 0.2104, 0.25, 0.306], ["Se", "4c", 0.3721, 0.25, 0.5542]], "relaxed_in": "r²SCAN+rVV10", "starting_structure": "a measured one from the Crystallography Open Database"}, "values": {"host_band_gap_eV": 1.45, "stable_charges": [0, -1], "further_charges_may_be_stable": true, "transition_levels": [{"charges": "0/-1", "above_valence_band_eV": null, "below_conduction_band_eV": null}]}, "ground_state": {"method": "r²SCAN+rVV10", "program": "our DFT code", "energy_above_hull_meV_per_atom": 0, "magnetic_order": "none"}, "notes_on_the_results": {"notes": ["Charges from +2 to −4 were calculated, in a supercell of 60 atoms whose images lie 11.6 Å apart. There, at one mean-value k-point, away from Γ, VASP relaxed 132 defect structures with PBEsol, and then, with r²SCAN+rVV10, the best at each charge that the defect held. A relaxation stops, often at its first step in the second functional, once it is predicted to gain under 4 meV more in the first or 8 meV in the second, and that gain is counted. One that runs out of steps may have up to 50 meV left. The size correction (after Kumagai and Oba) uses a static permittivity of 13 to 111 by axis. Each of two sites of Sb had its own search through the charges. The numbers here are for the site Sb2, on which the defect costs least in r²SCAN+rVV10, to within 0.1 eV, in mid-gap.", "VASP then relaxed the perfect cell and seven of the defect's structures in HSE06, on the same lattice but without dispersion forces. The perfect cell's atoms moved by up to 0.05 Å, which gained 0.25 eV, and the defect's structures were given the same moves beforehand. The valence-band top is the perfect cell's highest level, moved by r²SCAN's step from its k-point to the true top. The gap of 1.45 eV is HSE06's by our DFT code on r²SCAN's structure, plus the 0.04 eV by which relaxing widened it at the cell's k-point. These values leave out spin–orbit coupling, which narrows the ground state's gap by 0.08 eV.", "With r²SCAN+rVV10, VASP also relaxed the states that are stable or nearly so in a larger supercell, of 120 atoms whose images lie 16.7 Å apart, and corrected them likewise. That changed their energies by −0.11 eV at +2, −0.13 eV at +1, −0.10 eV at 0, +0.01 eV at −1, +0.07 eV at −2, +0.01 eV at −3 and +0.06 eV at −4. HSE06 wasn't run in that cell, and its energies at those charges are given the same changes. A still larger cell might move a level by up to as much again, either way.", "As the Fermi level rises through the gap, the defect's charge goes from 0 to −1. (0/−1) isn't settled: at a charge of 0, a further hole may well be held like the one before it, but this method can't show by how much. It isn't known whether the defect can turn positive.", "Counting from the valence-band top, the study from r²SCAN+rVV10's energies, in HSE06's gap of 1.41 eV on r²SCAN's structure, has (+1/0) at 0.11 eV; (0/−1) at 0.46 eV; (−1/−2) at 1.35 eV; (−2/−3) at 1.39 eV.", "At a charge of −1, with three unpaired electrons and 92% of the atoms' spin on one Co, it has 5 Se at 2.46 to 2.70 Å, where Sb had 5 Se at 2.56 to 2.97 Å, and lies 0.5 Å off the site.", "In HSE06 some of the charge is in a band at a charge of +2 and +1, so those are left out.", "The defect's own relaxation in HSE06 gained 0.03 eV at 0, 0.05 eV at −1, 0.09 eV at −2, 0.23 eV at −3 and 0.15 eV at −4.", "The levels on the other site are only for information, and are from r²SCAN+rVV10's energies in the first supercell, counted from HSE06's valence-band top. On Sb1 it costs 0.14 eV more in mid-gap, and has (+3/+2) at 0.06 eV; (+2/−1) at 0.31 eV; (−1/−2) at 1.00 eV; (−2/−3) at 1.09 eV, though that isn't settled. On Sb1 the levels aren't settled, since the search for a trapped hole found only one that is spread over many atoms, whose depth this method can't give. So a lower state on another site may have been missed.", "These further numbers aren't settled. A state at a charge of +1 isn't counted, since some of the charge is in a band. If it is counted, then by HSE06's own states, at +2, +1, 0, −1, −2, −3 and −4, (0/−1) lies 0.26 eV inside the valence band, and (+1/−1) lies 0.01 eV above the valence-band top. The energy of so spread a hole depends on the cell. At its one k-point, the perfect crystal's highest filled level lies 0.11 eV below the valence-band top, and the hole gains up to 0.08 eV by exchange with itself."]}, "run_times": {"this_property": ["Our DFT code, r²SCAN single point (20 atoms, 20 k-points): 16 s on 4 vCPUs (AMD EPYC).", "Our DFT code, r²SCAN single point (20 atoms, 84 k-points): 13 s on 16 vCPUs (AMD EPYC).", "Our DFT code, r²SCAN single point with band energies, 3 runs (20 atoms, 20 k-points): from 10 s (bands at 41 k-points) to 18 s (bands at 59 k-points) on 16 vCPUs (AMD EPYC), summing to 44 s.", "Our DFT code, r²SCAN single point with band energies (20 atoms, 32 k-points, bands at 4 k-points): 24 s on 4 vCPUs (AMD EPYC).", "Our DFT code, HSE06 single point with band energies (20 atoms, 32 k-points, bands at 4 k-points): 4.3 min on 32 vCPUs (AMD EPYC).", "Our DFT code, r²SCAN DFPT Γ-point phonons, permittivity and Born charges with their ground state (20 atoms, 40 k-points, 240-point k-mesh for the density and further k-points of its own for the field's response): 8.1 min on 16 vCPUs (AMD EPYC).", "Our DFT code, r²SCAN DFPT Γ-point phonons with their ground state (20 atoms, 162 k-points): 3.9 min on 16 vCPUs (AMD EPYC).", "pydefect, finite-size charge corrections, 174 runs: 2 to 8 s each on 4 vCPUs, summing to 8.1 min.", "Its runs, timed or not, include those on the perfect crystal, and the semilocal search for the defect's structures."]}}